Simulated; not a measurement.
{"material": "amorphous SiO₂/largely crystalline HfO₂ with an oxide layer of 75% Zr and 25% Hg", "family": "dipole layers between amorphous silica and largely crystalline hafnia", "design": {"dopant": "Zr", "codopant": "Hg", "share": 25}, "added_cations_1e14_per_cm2": {"Hg": 1.81, "Zr": 5.44}, "method": "Learned potentials made this structure. NEP89 quenched the two films, and PET-MAD relaxed them, and then, with every mass set to 25 u, melted the middle of the stack at 5000 K, held it at 3200 K for 4.5 ps, cooled it to 1400 K in 9 ps and then to 100 K, and relaxed it. r²SCAN at 500 eV (PAW, Γ point, dipole correction) then relaxed it for up to 12 steps, towards 0.12 eV/Å. Atoms tagged 0 stayed where the potentials put them, and those tagged 2 moved as one body. The undoped stacks' and crystalline oxides' values were calculated beforehand in the DFT code, with the same PAW files. A threshold shift is the vacuum step of a blank, which is the same stack with a layer of HfO₂, less this stack's.", "check_against_measurements": "This method missed its check: for six elements, differences between mean shifts were 0.32 V off, where 0.25 was allowed and predicting no change gives 0.44. That supports a large change's direction, and not its size. The other quantities are unchecked. No measured shift was compared for Hg. No measured shift was compared for Zr.", "limits": "There is no silicon channel, gate metal or fixed charge, and the layer was put at the interface by hand. The potentials have no explicit long-range electrostatics. PET-MAD's energies favour large dipoles more than r²SCAN's do, so it probably exaggerates differences between layers. The slab's free faces can set its gap. The melt's height is fixed by an assumed volume for each oxide, which the added thickness mostly repeats.", "note": "This is one small glass. Its step scatters from glass to glass by 0.6 to 1.2 V, depending on the layer, so only the mean of many is a prediction. A state's shares are as the DFT code divides it among the atoms, and another division would give other shares.", "zero_of_the_shifts": "The blank only adds HfO₂ to HfO₂, which should shift nothing, yet its vacuum step lies 0.26 ± 0.05 V from that of the stack with no layer, for an unknown cause. So the zero of these shifts is unsure by about that much, and those from the blank were mostly more negative than the measured ones.", "threshold_shift_of_all_cells_V": {"mean": -0.465, "standard_error": 0.078, "cells": 104, "mean_from_the_stack_with_no_layer": -0.166}, "r2SCAN": {"vacuum_step_hafnia_less_silica_eV": -0.483, "slab_gap_eV": 2.556, "highest_filled_state_shares": {"O": 0.95, "Si": 0.0, "Hf": 0.05, "Zr": 0.0, "Hg": 0.0}, "lowest_empty_state_shares": {"O": 0.49, "Si": 0.03, "Hf": 0.01, "Zr": 0.03, "Hg": 0.44}, "threshold_shift_V": -1.136, "largest_force_left_eV_per_angstrom": 0.32, "dopants": {"Hg": {"effective_coordination_number": 2.84, "oxygen_bond_angstrom": 2.111, "share_of_its_oxygens_on_Si": 0.67, "share_of_its_oxygens_on_Hf": 0.17}, "Zr": {"effective_coordination_number": 5.16, "oxygen_bond_angstrom": 2.088, "share_of_its_oxygens_on_Si": 0.52, "share_of_its_oxygens_on_Hf": 0.36}}, "Si_O_Si_bridges": 40, "oxygens_on_one_Si": 16, "O_O_bonds": 0}, "structure_from_the_learned_potentials": {"cell_angstrom": [10.5, 10.5, 30.0], "elements": "O O O O O O Si Si O Si Si O Si Si O O O Si O O O O O Si O Si O O O O O O Si O O Si Si Si O Si O O O O Si O O O Si O O Si Si Si O Si O O O Si O Si O O O Si O O O Si O O O Hf O Hf O O Hf O O O O O Hf Hf O O O O O O Hf O Hf O O O O Hf O O O O O O Hf Hf Hf Hf O O Hf O O O Hf Hf O O O Hf O O O Hf Hf Hf O Hf O O O Hf Hf O O Hf O O O O O Hf Zr O O Zr O O O O Hg Zr O O Hg O O O Zr O O Zr O Zr", "tags": "0100101101011100000011111000011001011101100101010000111000100011111111112112211222121222121121121111222111121211222221222121222221211211121121111111111111111111111111", "positions_angstrom": [[6.141, 8.973, 7.784], [3.377, 5.488, 10.375], [9.391, 1.949, 9.544], [10.166, 5.298, 6.738], [1.009, 7.968, 10.483], [6.963, 2.756, 8.896], [0.554, 5.11, 11.47], [8.65, 9.739, 12.742], [1.742, 6.793, 5.966], [4.607, 8.71, 10.896], [8.683, 5.002, 7.344], [8.664, 2.531, 18.673], [2.797, 3.988, 10.169], [5.874, 0.264, 13.027], [5.403, 3.307, 6.939], [3.148, 7.397, 8.143], [1.824, 9.548, 8.467], [3.17, 6.574, 6.738], [3.683, 3.306, 8.916], [4.172, 9.455, 9.533], [5.322, 9.848, 11.78], [5.084, 3.949, 14.816], [1.168, 4.357, 10.156], [8.318, 3.215, 9.699], [5.37, 7.296, 10.644], [0.199, 6.823, 6.488], [8.494, 9.266, 7.06], [4.538, 7.1, 6.01], [6.724, 8.22, 5.489], [2.838, 3.031, 11.517], [7.155, 1.052, 15.913], [7.877, 6.436, 7.123], [0.592, 8.653, 9.054], [5.473, 4.603, 11.406], [10.077, 9.801, 9.537], [9.042, 0.426, 9.974], [1.772, 7.705, 11.884], [7.482, 7.916, 16.635], [7.638, 0.006, 9.298], [8.704, 6.556, 12.488], [3.423, 9.899, 16.931], [3.407, 5.007, 6.99], [8.854, 4.558, 8.917], [1.609, 6.133, 12.164], [5.357, 8.448, 6.427], [9.635, 5.836, 11.313], [4.016, 9.436, 6.769], [6.016, 1.839, 12.812], [8.147, 7.855, 6.278], [7.968, 3.675, 6.659], [6.979, 1.038, 6.951], [7.304, 10.127, 7.772], [1.846, 2.881, 12.779], [4.995, 5.726, 10.372], [8.811, 8.192, 12.293], [4.506, 4.257, 7.905], [0.11, 7.644, 7.89], [5.345, 5.358, 8.819], [9.587, 6.302, 13.841], [3.329, 9.028, 8.217], [9.567, 7.525, 5.51], [6.842, 2.643, 7.286], [0.548, 3.945, 12.698], [1.175, 1.406, 12.812], [3.467, 4.181, 16.697], [0.302, 0.897, 14.117], [8.046, 3.405, 11.268], [2.522, 3.271, 14.217], [7.293, 5.889, 12.612], [3.705, 3.251, 15.36], [8.896, 0.312, 11.576], [1.338, 8.376, 13.349], [10.382, 3.545, 24.509], [3.871, 8.434, 18.166], [0.421, 8.633, 16.825], [10.38, 10.236, 22.984], [5.13, 9.118, 22.697], [7.116, 5.064, 20.834], [3.249, 4.002, 18.994], [5.13, 6.396, 22.498], [5.131, 3.866, 22.688], [6.878, 3.546, 24.507], [3.576, 2.384, 20.091], [8.63, 9.121, 22.691], [5.059, 0.926, 20.349], [6.88, 4.984, 22.978], [10.383, 6.352, 24.449], [10.378, 1.102, 24.461], [5.569, 1.004, 18.357], [1.629, 9.116, 22.692], [8.703, 5.114, 18.836], [3.111, 5.118, 20.683], [1.629, 7.644, 24.081], [7.22, 7.762, 20.406], [5.602, 4.97, 16.599], [8.631, 3.871, 22.695], [8.634, 10.38, 18.936], [6.972, 3.64, 17.081], [6.772, 2.351, 20.427], [6.975, 9.193, 19.205], [5.138, 1.145, 22.5], [8.63, 6.398, 22.495], [3.377, 8.792, 24.511], [6.934, 10.452, 20.848], [2.387, 7.757, 19.178], [4.903, 10.391, 14.331], [7.021, 3.878, 19.208], [1.63, 2.397, 24.086], [8.612, 6.419, 20.403], [5.13, 7.645, 24.084], [1.491, 5.134, 18.689], [10.472, 2.515, 20.397], [10.382, 4.982, 22.978], [3.381, 6.349, 24.453], [1.635, 6.393, 22.495], [10.378, 8.793, 24.508], [3.38, 10.23, 22.983], [10.282, 9.206, 18.666], [6.88, 6.352, 24.452], [6.881, 8.794, 24.51], [8.631, 1.15, 22.5], [1.637, 1.205, 20.377], [1.632, 3.864, 22.691], [5.169, 4.592, 18.623], [3.382, 3.543, 24.508], [3.381, 4.982, 22.978], [8.629, 7.648, 24.08], [5.132, 2.398, 24.082], [3.383, 1.101, 24.452], [8.685, 1.301, 20.401], [1.626, 1.144, 22.503], [10.305, 7.666, 19.942], [4.984, 9.283, 19.517], [6.88, 10.236, 22.985], [10.348, 3.899, 18.876], [10.401, 10.487, 20.808], [1.702, 2.515, 18.379], [8.631, 2.398, 24.087], [3.278, 0.056, 20.924], [10.406, 5.178, 20.799], [6.885, 1.103, 24.46], [9.986, 2.157, 14.684], [4.242, 6.775, 17.044], [1.546, 6.41, 20.365], [5.389, 0.462, 16.483], [3.741, 1.772, 16.024], [8.115, 3.95, 14.39], [9.934, 4.389, 14.764], [9.853, 10.076, 13.834], [7.26, 10.034, 13.438], [9.98, 3.825, 16.72], [0.56, 6.126, 15.608], [2.335, 6.371, 16.452], [1.76, 0.873, 17.067], [3.282, 8.27, 11.759], [1.511, 10.371, 18.803], [3.067, 9.525, 14.0], [1.444, 0.318, 15.093], [6.854, 6.464, 16.392], [8.44, 8.308, 15.405], [10.361, 7.994, 15.039], [6.222, 8.968, 17.073], [8.379, 8.038, 18.006], [8.676, 2.132, 16.588], [10.234, 0.896, 17.054], [6.757, 3.829, 12.721]]}, "structure_after_r2SCAN": {"cell_angstrom": [10.5, 10.5, 30.0], "elements": "O O O O O O Si Si O Si Si O Si Si O O O Si O O O O O Si O Si O O O O O O Si O O Si Si Si O Si O O O O Si O O O Si O O Si Si Si O Si O O O Si O Si O O O Si O O O Si O O O Hf O Hf O O Hf O O O O O Hf Hf O O O O O O Hf O Hf O O O O Hf O O O O O O Hf Hf Hf Hf O O Hf O O O Hf Hf O O O Hf O O O Hf Hf Hf O Hf O O O Hf Hf O O Hf O O O O O Hf Zr O O Zr O O O O Hg Zr O O Hg O O O Zr O O Zr O Zr", "tags": "0100101101011100000011111000011001011101100101010000111000100011111111112112211222121222121121121111222111121211222221222121222221211211121121111111111111111111111111", "positions_angstrom": [[6.141, 8.973, 7.784], [3.421, 5.484, 10.385], [9.391, 1.949, 9.544], [10.166, 5.298, 6.738], [1.035, 7.957, 10.463], [6.963, 2.756, 8.896], [0.582, 5.069, 11.406], [8.7, 9.64, 12.677], [1.742, 6.793, 5.966], [4.663, 8.686, 10.865], [8.683, 5.002, 7.344], [8.693, 2.148, 18.423], [2.828, 3.995, 10.149], [5.973, 0.2, 12.991], [5.403, 3.307, 6.939], [3.148, 7.397, 8.143], [1.824, 9.548, 8.467], [3.17, 6.574, 6.738], [3.683, 3.306, 8.916], [4.172, 9.455, 9.533], [5.391, 9.82, 11.73], [5.157, 3.843, 14.693], [1.208, 4.347, 10.083], [8.321, 3.211, 9.7], [5.444, 7.282, 10.612], [0.199, 6.823, 6.488], [8.494, 9.266, 7.06], [4.538, 7.1, 6.01], [6.724, 8.22, 5.489], [2.902, 3.018, 11.46], [7.152, 1.002, 15.722], [7.877, 6.436, 7.123], [0.592, 8.653, 9.054], [5.527, 4.595, 11.416], [10.077, 9.801, 9.537], [9.043, 0.426, 9.971], [1.834, 7.656, 11.838], [7.608, 7.733, 16.41], [7.638, 0.006, 9.298], [8.764, 6.491, 12.446], [3.533, 9.695, 16.647], [3.407, 5.007, 6.99], [8.854, 4.558, 8.917], [1.636, 6.085, 12.098], [5.357, 8.448, 6.427], [9.657, 5.768, 11.246], [4.016, 9.436, 6.769], [6.14, 1.769, 12.763], [8.147, 7.855, 6.278], [7.968, 3.675, 6.659], [6.979, 1.038, 6.951], [7.304, 10.127, 7.772], [1.891, 2.805, 12.686], [5.041, 5.71, 10.384], [8.85, 8.113, 12.168], [4.506, 4.257, 7.905], [0.11, 7.644, 7.89], [5.345, 5.358, 8.819], [9.708, 6.221, 13.75], [3.329, 9.028, 8.217], [9.567, 7.525, 5.51], [6.842, 2.643, 7.286], [0.606, 3.879, 12.603], [1.245, 1.322, 12.622], [3.555, 4.091, 16.56], [0.389, 0.792, 13.928], [8.075, 3.396, 11.266], [2.558, 3.179, 14.129], [7.365, 5.82, 12.66], [3.778, 3.129, 15.242], [8.889, 0.284, 11.562], [1.45, 8.296, 13.317], [10.492, 3.06, 24.308], [3.561, 8.492, 18.226], [0.587, 8.522, 16.763], [10.49, 9.751, 22.782], [5.241, 8.632, 22.495], [7.163, 4.56, 20.663], [3.364, 3.678, 18.862], [5.24, 5.91, 22.296], [5.241, 3.381, 22.486], [6.989, 3.061, 24.305], [3.64, 2.071, 20.067], [8.74, 8.636, 22.49], [5.214, 0.63, 20.158], [6.991, 4.499, 22.776], [10.493, 5.867, 24.248], [10.488, 0.617, 24.259], [5.543, 1.234, 18.182], [1.74, 8.631, 22.491], [8.741, 4.679, 18.689], [3.195, 4.78, 20.508], [1.74, 7.158, 23.879], [7.117, 7.245, 20.12], [5.677, 4.838, 16.516], [8.742, 3.386, 22.493], [8.853, 9.902, 18.787], [7.091, 3.548, 16.865], [6.964, 1.915, 20.331], [7.14, 8.758, 18.986], [5.248, 0.66, 22.298], [8.741, 5.913, 22.293], [3.488, 8.307, 24.31], [7.058, 10.003, 20.624], [2.066, 7.624, 19.201], [4.999, 10.346, 14.275], [7.064, 3.418, 19.012], [1.741, 1.912, 23.884], [8.573, 5.97, 20.224], [5.24, 7.16, 23.882], [1.571, 4.813, 18.528], [10.553, 2.035, 20.159], [10.493, 4.497, 22.776], [3.491, 5.864, 24.251], [1.745, 5.908, 22.293], [10.489, 8.308, 24.306], [3.491, 9.745, 22.781], [10.575, 8.759, 18.774], [6.99, 5.867, 24.25], [6.991, 8.309, 24.308], [8.742, 0.665, 22.298], [1.838, 0.876, 20.213], [1.743, 3.378, 22.489], [5.266, 4.296, 18.483], [3.492, 3.058, 24.306], [3.492, 4.497, 22.776], [8.74, 7.163, 23.878], [5.242, 1.913, 23.88], [3.493, 0.616, 24.251], [8.802, 0.875, 20.179], [1.737, 0.658, 22.301], [10.237, 7.189, 19.946], [5.154, 9.252, 19.084], [6.991, 9.751, 22.783], [10.433, 3.515, 18.7], [10.624, 9.992, 20.579], [1.852, 2.247, 18.265], [8.741, 1.913, 23.885], [3.42, -0.392, 20.685], [10.479, 4.68, 20.6], [6.995, 0.618, 24.258], [10.084, 2.064, 14.474], [4.204, 6.781, 17.363], [1.535, 5.981, 20.228], [5.471, 0.298, 16.429], [3.791, 1.656, 15.897], [8.244, 3.802, 14.379], [10.093, 4.326, 14.657], [9.941, 9.965, 13.711], [7.32, 9.902, 13.398], [10.122, 3.709, 16.564], [0.772, 6.015, 15.447], [2.446, 6.27, 16.484], [1.781, 0.695, 16.858], [3.347, 8.199, 11.703], [1.79, 10.077, 18.579], [3.21, 9.392, 14.002], [1.539, 0.2, 14.88], [6.758, 6.404, 16.072], [8.604, 8.147, 15.223], [10.537, 7.896, 14.969], [6.552, 8.944, 16.859], [8.468, 7.565, 17.798], [8.693, 2.087, 16.268], [10.352, 0.918, 16.821], [6.797, 3.782, 12.753]]}, "run_times": ["melt and quench of 2 cells with the learned potential PET-MAD, 64 runs (166 atoms): 2,075 to 6,027 s each on 4 vCPUs (AMD EPYC, Intel Xeon).", "r²SCAN relaxation, 120 runs (166 atoms): 161 to 1,134 s each on 16 vCPUs (AMD EPYC, Intel Xeon).", "HSE06 single point, 3 runs (166 atoms): 475 to 554 s each on 16 vCPUs (AMD EPYC)."]}